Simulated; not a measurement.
{"formula": "MgZn3O4", "space_group": "Pmn2_1", "property": "lattice thermal conductivity", "of": {"temperature_K": 600}, "method": {"name": "the phonons' Boltzmann equation with three-phonon, four-phonon and isotope scattering, and wave-like tunnelling between branches, on forces from r²SCAN", "program": "The DFT code, phono3py 4.13 and FourPhonon 1.3, with our own scripts for the force constants", "known_error": "In our test of r²SCAN near 300 K on 44 crystals that are bonded in three dimensions, it lay typically 13% above single crystals' measured values and 50% above polycrystals', and one in ten was off by a factor of 2."}, "notes": ["Mg and Zn are ordered here on sites with like surroundings, over which a real sample may mix them at random. The conductivity is the ordered model's. Scattering by disorder is left out, so the disordered alloy's may be several times lower, above all where it mixes unlike masses.", "The conductivity is a mean over directions, for the perfect lattice as it is at 0 K, whether or not that survives to this temperature.", "The force constants were fitted to the forces in 86 randomly displaced supercells, with Born charges found by perturbation theory with r²SCAN.", "The strongest bonds set the cubic forces' share, which says little of a loosely held atom.", "The carriers' medians are weighted by the heat that each mode carries, and that of the free path needn't be the product of the other two. These medians follow whichever modes still carry the heat, so more scattering can raise them.", "Branches are counted from the lowest at each wavevector.", "The phonons' mesh has 441 wavevectors, and a listed mode's share of the heat is that of all its equivalent wavevectors together. The modes nearest Γ also stand for the longer waves that the mesh misses, so their shares, and those of the lowest frequencies, depend on the mesh. The four-phonon rates are sampled at random, so the lifetime and share of a mode that is scattered mostly that way can be far off.", "Tunnelling between branches is in the conductivity, and is left out of the shares of the heat and of the medians. Tunnelling isn't calculated again for any figure in grains, with one isotope or without four-phonon scattering.", "The grains' walls are taken to scatter every phonon.", "Wavevectors q are in the reciprocal axes of the conventional cell.", "The remaining notes are on the crystal's structure and ground state.", "The gap of an oxide of Zn, Cd, In or tetravalent Sn in r²SCAN is often half the real one."], "structure": {"cell": {"a": 6.486, "b": 5.617, "c": 5.187}, "sites": [["Mg", "2a", 0, 0.1659, 0], ["Zn", "2a", 0, 0.8307, 0.4997], ["Zn", "4b", 0.2499, 0.3342, 0.5], ["O", "2a", 0, 0.1657, 0.6195], ["O", "2a", 0, 0.8339, 0.1175], ["O", "4b", 0.2487, 0.3326, 0.1178]], "relaxed_in": "r²SCAN", "starting_structure": "a calculated one from the Alexandria database"}, "values": {"conductivity_W_per_m_K": 12, "conductivity_by_axis_W_per_m_K": {"a": 11, "b": 11, "c": 13}, "isotopically_pure_conductivity_W_per_m_K": 12, "conductivity_in_100_nm_grains_W_per_m_K": 7.1, "lattice_thermal_diffusivity_mm2_per_s": 3.6, "isochoric_heat_capacity_MJ_per_m3_K": 3.28, "heat_carriers": {"median_free_path_nm": 55, "median_speed_km_per_s": 2.8, "median_lifetime_ps": 18, "percent_of_heat_capacity_that_carries_half_the_heat": 0.98}, "frequency_below_which_heat_is_carried_cm-1": {"50%": 68, "90%": 133}, "percent_of_heat_by_frequency_cm-1": {"0 to 40": 19, "40 to 60": 20, "60 to 80": 24, "80 to 100": 18, "100 to 120": 7, "120 to 140": 4, "140 to 160": 2, "160 to 180": 2, "over 180": 4}, "percent_of_heat_by_branch": {"1": 26, "2": 28, "3": 24, "4": 4, "5": 3, "6": 2, "7 to 48": 13}, "modes_that_carry_the_most_heat": [{"branch": 3, "at": "q = (0, 1/7, 0)", "equivalent_wavevectors": 2, "frequency_cm-1": 54, "speed_km_per_s": 6.2, "lifetime_ps": 43, "percent_of_heat": 3.1}, {"branch": 3, "at": "q = (1/7, 0, 0)", "equivalent_wavevectors": 2, "frequency_cm-1": 46, "speed_km_per_s": 6.2, "lifetime_ps": 52, "percent_of_heat": 3.0}, {"branch": 3, "at": "q = (1/7, 1/7, 1/9)", "equivalent_wavevectors": 8, "frequency_cm-1": 82, "speed_km_per_s": 5.8, "lifetime_ps": 15, "percent_of_heat": 2.6}, {"branch": 3, "at": "q = (1/7, 0, 1/9)", "equivalent_wavevectors": 4, "frequency_cm-1": 63, "speed_km_per_s": 6.0, "lifetime_ps": 27, "percent_of_heat": 2.6}, {"branch": 3, "at": "q = (0, 0, 1/9)", "equivalent_wavevectors": 2, "frequency_cm-1": 50, "speed_km_per_s": 6.8, "lifetime_ps": 38, "percent_of_heat": 2.6}, {"branch": 3, "at": "q = (1/7, 1/7, 0)", "equivalent_wavevectors": 4, "frequency_cm-1": 70, "speed_km_per_s": 6.0, "lifetime_ps": 25, "percent_of_heat": 2.5}, {"branch": 3, "at": "q = (0, 1/7, 1/9)", "equivalent_wavevectors": 4, "frequency_cm-1": 68, "speed_km_per_s": 6.1, "lifetime_ps": 23, "percent_of_heat": 2.5}, {"branch": 2, "at": "q = (0, 1/7, 1/9)", "equivalent_wavevectors": 4, "frequency_cm-1": 36, "speed_km_per_s": 4.0, "lifetime_ps": 39, "percent_of_heat": 1.7}], "heat_capacity_weighted_anharmonic_linewidth_percent_of_frequency": 2.5, "cubic_forces_at_classical_thermal_displacements_percent_of_harmonic": 29, "four_phonon_percent_of_heat_carrying_phonons_scattering": 16, "tunnelling_percent_of_conductivity": 4}, "ground_state": {"method": "r²SCAN", "program": "dft", "energy_above_hull_meV_per_atom": 24, "magnetic_order": "none"}, "notes_on_the_results": {"notes": ["The conductivity would be 19% higher without four-phonon scattering, and unchanged in the relaxation-time approximation.", "Our own correction for the longest sound waves, which phono3py's mesh samples poorly, gives 13% of the conductivity.", "A separate calculation of its harmonic spectrum, by frozen waves, found no imaginary mode at its own wavevectors."]}, "run_times": {"this_property": ["Drawing of randomly displaced supercells: 2 s on 4 vCPUs (AMD EPYC).", "r²SCAN single point, 90 runs: from 8 s (64 atoms, 2×2×2 k-mesh) to 29 s (80 atoms, 18 k-points) on 16 vCPUs (AMD EPYC), summing to 20 min.", "r²SCAN DFPT permittivity and Born charges with their ground state (16 atoms, 96 k-points, further k-points of its own for the field's response): 46 s on 16 vCPUs (AMD EPYC).", "phono3py and FourPhonon, phonon Boltzmann transport with three-phonon scattering and randomly sampled four-phonon processes, after a fit of force constants to given forces (16 atoms, 441 three-phonon q-points): 2.8 min on 16 vCPUs (Intel Xeon).", "Together these used 6.4 vCPU-hours."]}}